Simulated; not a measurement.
{"title": "Co-reactant's ligand exchange, on α-cristobalite SiO₂(101) with 4.9 single silanols per nm²: first TiF₄ binds at O–H and loses F as HF; and in this step H₂O replaces the grafted group's F with OH, releasing HF", "sort": "co-reactant's ligand exchange", "process": "Steps of this sort occur in a co-reactant's half-cycle of atomic layer deposition. These molecules and this surface are one of many combinations that were calculated for comparison, and need not be a working process.", "equation": "O–TiF₃* + H₂O → O–TiF₂(OH)* + HF", "notation": "A star marks what is bound to the surface. The atoms before a grafted atom count the surface's hydrogens that its ligands have taken, and it may be bonded to more.", "surface": "α-cristobalite SiO₂(101) with 4.9 single silanols per nm², carrying the product of O–H* + TiF₄ → O–TiF₃* + HF. Its Ti atom is bonded to one O and one OH of the face's own", "molecules": ["TiF₄, titanium tetrafluoride", "H₂O, water", "HF, hydrogen fluoride"], "series": [{"series": "on several surfaces: first TiF₄ binds at X–H and loses F as HF; and in this step H₂O replaces the grafted group's F with OH, releasing HF", "what_changes": "the surface", "here": "α-cristobalite SiO₂(101) with 4.9 single silanols per nm²"}, {"series": "on α-cristobalite SiO₂(101) with 4.9 single silanols per nm²: first MF₄ binds at O–H and loses F as HF; and in this step H₂O replaces the grafted group's F with OH, releasing HF", "what_changes": "the central atom M", "here": "Ti"}, {"series": "on α-cristobalite SiO₂(101) with 4.9 single silanols per nm²: first TiL₄ binds at O–H and loses L as HL; and in this step H₂O replaces the grafted group's L with OH, releasing HL", "what_changes": "the ligand L", "here": "F"}, {"series": "on α-cristobalite SiO₂(101) with 4.9 single silanols per nm²: first TiF₄ binds at O–H and loses F as HF; and in this step HY replaces the grafted group's F with Y, releasing HF", "what_changes": "the molecule HY", "here": "H₂O"}, {"series": "on α-cristobalite SiO₂(101) with 4.9 single silanols per nm²: first TiF₄ binds at O–H and loses F as HF; and in this step H₂O replaces the grafted group's F with OH, releasing HF, with or without a helper, whose own adsorption counts in energies from the gas", "what_changes": "the helping molecule", "here": "none"}], "method": {"slab": "The slab was cut from the bulk crystal, with two sheets of tetrahedra. Its lowest layers are held at the bulk's places, and their cut bonds are capped with H. Its top was annealed with the learned potential PET-MAD-S 1.6, and r²SCAN+rVV10 then chose among several forms. The cell has r²SCAN+rVV10's own lattice constants. For this record DFT relaxed all but the 40 held atoms of the slab's 115 (TiSi₃₂H₁₅O₆₄F₃), in a periodic cell of 12.86 by 12.86 Å at 99° (1.63 nm²) that is 25 Å high. Any DFT that went into making the slab beforehand, as for its lattice constants, was done in our DFT code, another plane-wave PAW code.", "dft": "Plane-wave PAW DFT in VASP 6.6.1, with a cutoff of 500 eV, the Γ point alone, Gaussian smearing of 0.01 eV and a dipole correction. Each gas is one molecule in a box, at the same cutoff. The PAW datasets are VASP's F_GW_new, H_GW, O_GW_new, Si and Ti_sv_GW, whose projectors are applied in real space on slabs. Structures were converged on r²SCAN+rVV10's own forces, to 0.03 eV/Å unless a doubt says otherwise, by our optimiser, in which a learned potential only chooses the next point. Each energy is then a single point from a fresh start, with its total moment held at a whole number. Where a closed shell on a slab had orbitals that polarise easily, or a narrow gap, a start with opposed moments was tried too, and a triplet if that won, if the gap was narrow or, in r²SCAN+rVV10, if one atom had filled and empty levels close together. A molecule with a small gap was tried at other total moments. Other methods began from r²SCAN+rVV10's moments, and on a slab kept an open shell's total. The lowest state is given, and that search can miss a lower one. The values in HSE06-D3(BJ), rev-vdW-DF2 and RPBE are such single points on r²SCAN+rVV10's structures, and not those methods' own minima or saddles. RPBE has no dispersion term, so can put a state that dispersion binds, as it does a large adsorbed molecule, far too high. Short launches in RPBE start each run, seed its spins, and print the charges of r²SCAN+rVV10's orbitals, which they then hold still. Their energies and forces, of which VASP can warn, aren't used.", "search": "Paths were searched with the potential PET-MAD (PET-MAD-S 1.6, learned from r²SCAN without spin), with D3(BJ) added. From 9 choices of reacting atoms it relaxed 224 poses with the bonds half made, tried to climb from 32 of them to saddles, and drove the bonds from 20 other starts, and found 44 paths, repeats included. The choices were of these sorts: at the grafted Ti, with the molecule's hydrogen going straight to the F; at the grafted Ti, with the molecule's proton passed on by an OH bonded to one Si; at the grafted Ti, with the molecule's proton passed on by an OH bonded to one Si and one Ti. A second learned potential made 180 further searches for saddles and relaxed 200 poses of the adsorbed gas. The path that is given began as the second potential's proposal. 7 of the lowest paths were then tried in DFT. The record gives one that runs downhill from the gas if there is one, and otherwise the lowest, preferring those without side reactions. Each saddle has a negative curvature in DFT, and was followed down on both sides. A lower path, or another reaction altogether, may exist. Any barrier between the gas and the path's start wasn't searched for in DFT.", "clusters": "A value “on a cluster” is the slab's in HSE06-D3(BJ), plus the named method's less HSE06-D3(BJ)'s on H11F3O4Si2Ti, which is cut from each structure around the reacting atoms, with H on its 7 cut bonds. A gas is its own cluster. Those runs are PySCF's, all-electron and scalar-relativistic (X2C), with density fitting and no counterpoise correction. The functionals are in x2c-TZVPPall with added diffuse functions, and the VV10 and rVV10 terms are evaluated on densities that were converged without them. CCSD(T) is on restricted Hartree–Fock orbitals in x2c-TZVPPall, with a frozen core, and without the empty natural orbitals that MP2 and HSE06 hardly fill. MP2 adds those orbitals and the step to x2c-QZVPPall with diffuse functions, without extrapolating. Whatever the cluster leaves out, such as most of a molecule's binding by dispersion, stays the hybrid's. As a test of the cut, the change from r²SCAN+rVV10 to HSE06-D3(BJ) in the barrier differs by 0.05 eV between cluster and slab, or 9% of that value. In six other cases, ωB97M-V's values on a cluster lay a mean 0.07 eV (6%) from its values on the whole slab in our DFT code, mostly binding more, and 0.19 eV (25%) for one adsorption.", "zero_point_terms": "They are harmonic, from the vibrations of 13 atoms at and around the reacting bonds, with all the others held. Each is for r²SCAN+rVV10's own states, and needn't suit a method whose value is between others. DFT's are from central differences of 0.03 Å, which soften the turning of an X–H, so that a free H₂'s or HF's reads up to about 200i cm⁻¹. "}, "known_errors": ["This sort of step missed our check against measurements. Against 4 measured apparent activation energies, of silanes with silica's OH and of water with Al–CH₃, with zero-point terms added, r²SCAN+rVV10 was off by 0.27 eV on average (31% of their mean size), and too low in 2. On the same structures the error was 0.26 eV (30%) in HSE06-D3(BJ), 0.28 eV (33%) in rev-vdW-DF2, 0.48 eV (56%) in RPBE. Of 5 differences over 0.3 eV between those cases, r²SCAN+rVV10 had the right sign in 3, and was off by 0.45 eV (55%) on average. One reference was measured in supercritical CO₂, and one is our slope through two measured rates. No barrier of a metal precursor, or on a nitride, was checked. As a rough test of energies, one molecule's ligand exchanges in r²SCAN+rVV10 released this share of a whole cycle's measured heat, which includes the film's condensation: 72% for Al₂O₃. These checks, and any counts of repeated searches, are from calculations in our DFT code, another code. On our DFT code's structures for 81 cases, VASP's barriers and energies differed from that code's by a mean 0.016 eV in r²SCAN+rVV10 (1.4% of their mean size), by 0.009 eV or less in HSE06-D3(BJ) and RPBE (under 1%), and by 0.031 eV in rev-vdW-DF2 (3%). In the 38 quickest of 64 cases that were repeated whole, r²SCAN+rVV10's values differed by a median 0.013 eV (1%). But three of those searches ended with another path or site, and had values up to fourfold, or 1.5 eV, apart.", "In 97 random steps of this kind, searched with one potential, a second search with twice the tries found a path more than 0.1 eV lower, or one with no barrier, in 16, where barriers averaged 0.9 eV. Three slower ones hadn't ended, and neither search can find a mechanism that wasn't among its routes.", "In our DFT code, a finer k-mesh moved barriers and reaction energies by under 0.01 eV on average (under 1%), and by 0.17 eV at most.", "Energies are electronic ones, extrapolated to no smearing, with no zero-point, thermal or entropy terms and no spin–orbit coupling. They hold for this slab and coverage, and the slab's size wasn't varied for this case."], "reacting_bonds": {"site_and_mechanism": "at the grafted Ti, with the molecule's proton passed on by an OH bonded to one Si", "bonds_to_form": ["Ti112–O116", "H117–O106", "H109–F115"], "bonds_to_break": ["O116–H117", "O106–H109"], "bonds_free_to_break_or_stay": ["Ti112–F115"]}, "outcome": "One saddle was found on the path. The path's largest rise is from the adsorbed complex to the products apart.", "values": [{"quantity": "barrier", "definition": "The energy of the saddle less that of the adsorbed complex. The path itself starts 0.09 eV above the latter, and no barrier between those two was calculated.", "eV": {"r²SCAN+rVV10": 0.63, "CCSD(T) on a cluster": 0.67, "HSE06-D3(BJ)": 0.61, "rev-vdW-DF2": 0.62, "RPBE": 0.57, "ωB97M-V on a cluster": 0.67}, "agreement": "The slab's 3 methods with dispersion span 0.02 eV, or 3% of r²SCAN+rVV10's value.", "zero_point_term_to_add_eV": {"r²SCAN+rVV10": -0.1}}, {"quantity": "saddle's energy from the gas", "definition": "The energy of the saddle less that of the reactants apart. It's negative where the saddle lies below the gas's level.", "eV": {"r²SCAN+rVV10": -0.22, "CCSD(T) on a cluster": -0.09, "HSE06-D3(BJ)": -0.18, "rev-vdW-DF2": -0.15, "RPBE": 0.23, "ωB97M-V on a cluster": -0.09}, "agreement": "The slab's 3 methods with dispersion agree on the sign, and span 0.07 eV, or 32% of r²SCAN+rVV10's value. RPBE, without dispersion, has the opposite sign to r²SCAN+rVV10.", "zero_point_term_to_add_eV": {"r²SCAN+rVV10": -0.01}}, {"quantity": "reverse barrier", "definition": "The energy of the saddle less that of the path's end.", "eV": {"r²SCAN+rVV10": 0.01, "CCSD(T) on a cluster": 0.06, "HSE06-D3(BJ)": 0.03, "rev-vdW-DF2": 0.01, "RPBE": 0.06, "ωB97M-V on a cluster": 0.05}, "agreement": "The slab's 3 methods with dispersion span 0.02 eV.", "zero_point_term_to_add_eV": {"r²SCAN+rVV10": -0.04}}, {"quantity": "largest rise", "definition": "Each method's own largest rise from one state to a later one, between the reactants and the products, among the states that it calculated. In r²SCAN+rVV10 it's from the adsorbed complex to the products apart.", "eV": {"r²SCAN+rVV10": 1.33, "CCSD(T) on a cluster": 1.17, "HSE06-D3(BJ)": 1.21, "rev-vdW-DF2": 1.2, "RPBE": 0.82, "ωB97M-V on a cluster": 1.21}, "agreement": "The slab's 3 methods with dispersion span 0.13 eV, or 10% of r²SCAN+rVV10's value.", "zero_point_term_to_add_eV": {"r²SCAN+rVV10": -0.13}}, {"quantity": "adsorption energy", "definition": "The energy of the adsorbed complex less that of the reactants apart. It's negative where the gas binds, before it reacts. Only places near the reacting sites were searched.", "eV": {"r²SCAN+rVV10": -0.86, "CCSD(T) on a cluster": -0.75, "HSE06-D3(BJ)": -0.8, "rev-vdW-DF2": -0.77, "RPBE": -0.34, "ωB97M-V on a cluster": -0.76}, "agreement": "The slab's 3 methods with dispersion agree on the sign, and span 0.09 eV, or 10% of r²SCAN+rVV10's value. RPBE, without dispersion, has the same sign as r²SCAN+rVV10.", "zero_point_term_to_add_eV": {"r²SCAN+rVV10": 0.1}}, {"quantity": "reaction energy", "definition": "The energy of the products apart less that of the reactants apart. It's negative where the step releases energy. The surface after was relaxed from this path's end, and may not be in its lowest form.", "eV": {"r²SCAN+rVV10": 0.47, "CCSD(T) on a cluster": 0.41, "HSE06-D3(BJ)": 0.42, "rev-vdW-DF2": 0.44, "RPBE": 0.48, "ωB97M-V on a cluster": 0.45}, "agreement": "The slab's 3 methods with dispersion agree on the sign, and span 0.05 eV, or 11% of r²SCAN+rVV10's value. RPBE, without dispersion, has the same sign as r²SCAN+rVV10.", "zero_point_term_to_add_eV": {"r²SCAN+rVV10": -0.03}}, {"quantity": "reaction energy before anything leaves", "definition": "The energy of the path's end less that of the reactants apart.", "eV": {"r²SCAN+rVV10": -0.24, "CCSD(T) on a cluster": -0.15, "HSE06-D3(BJ)": -0.21, "rev-vdW-DF2": -0.15, "RPBE": 0.17, "ωB97M-V on a cluster": -0.14}, "agreement": "The slab's 3 methods with dispersion agree on the sign, and span 0.09 eV, or 38% of r²SCAN+rVV10's value. RPBE, without dispersion, has the opposite sign to r²SCAN+rVV10.", "zero_point_term_to_add_eV": {"r²SCAN+rVV10": 0.03}}, {"quantity": "desorption energy of what leaves", "definition": "The energy of the products apart less that of the path's end. It includes the surface's relaxation afterwards, and no barrier to it was searched for.", "eV": {"r²SCAN+rVV10": 0.71, "CCSD(T) on a cluster": 0.56, "HSE06-D3(BJ)": 0.63, "rev-vdW-DF2": 0.59, "RPBE": 0.31, "ωB97M-V on a cluster": 0.59}, "agreement": "The slab's 3 methods with dispersion agree on the sign, and span 0.12 eV, or 17% of r²SCAN+rVV10's value. RPBE, without dispersion, has the same sign as r²SCAN+rVV10.", "zero_point_term_to_add_eV": {"r²SCAN+rVV10": -0.06}}], "rate_constants": {"about": "log₁₀ of rates in s⁻¹ over one saddle at one site, by harmonic transition-state theory. Each takes its method's energies, and r²SCAN+rVV10's quantum vibrations of the atoms that the zero-point terms cover, with those under 50 cm⁻¹ raised to that. The spread is that of the methods with dispersion. It isn't the whole error, since tunnelling, other paths, anharmonic motion and the other atoms' entropy are left out. None is given where a barrier is too low for the theory, or from a molecule that the method binds by under 3kT. They haven't been checked against measurements, and aren't rates of growth or etching.", "tables": [{"of": "From the gas over the saddle. It's for a free site and an ideal gas at 1 Torr, and holds while adsorbed molecules mostly desorb again. None is given where they would mostly fill the site. The products lie above this saddle, so the whole step can be far slower.", "rates": [{"celsius": 100, "log10_per_second": {"r²SCAN+rVV10": 4.9, "CCSD(T) on a cluster": 3.1, "HSE06-D3(BJ)": 4.4, "rev-vdW-DF2": 3.9, "RPBE": -1.2, "ωB97M-V on a cluster": 3.1}, "spread_in_decades": 1.8}, {"celsius": 200, "log10_per_second": {"r²SCAN+rVV10": 4.1, "CCSD(T) on a cluster": 2.7, "HSE06-D3(BJ)": 3.7, "rev-vdW-DF2": 3.3, "RPBE": -0.7, "ωB97M-V on a cluster": 2.7}, "spread_in_decades": 1.4}, {"celsius": 300, "log10_per_second": {"r²SCAN+rVV10": 3.6, "CCSD(T) on a cluster": 2.4, "HSE06-D3(BJ)": 3.2, "rev-vdW-DF2": 2.9, "RPBE": -0.4, "ωB97M-V on a cluster": 2.4}, "spread_in_decades": 1.2}, {"celsius": 400, "log10_per_second": {"r²SCAN+rVV10": 3.2, "CCSD(T) on a cluster": 2.2, "HSE06-D3(BJ)": 2.9, "rev-vdW-DF2": 2.7, "RPBE": -0.2, "ωB97M-V on a cluster": 2.2}, "spread_in_decades": 1.0}]}, {"of": "From the adsorbed complex over the saddle. The molecule can desorb instead, so this doesn't rank gases by how readily they react. The products lie above this saddle, so the whole step can be far slower.", "rates": [{"celsius": 100, "log10_per_second": {"r²SCAN+rVV10": 5.1, "CCSD(T) on a cluster": 4.6, "HSE06-D3(BJ)": 5.4, "rev-vdW-DF2": 5.3, "RPBE": 6.0, "ωB97M-V on a cluster": 4.6}, "spread_in_decades": 0.8}, {"celsius": 200, "log10_per_second": {"r²SCAN+rVV10": 6.6, "CCSD(T) on a cluster": 6.2, "HSE06-D3(BJ)": 6.8, "rev-vdW-DF2": 6.7, "RPBE": 7.3, "ωB97M-V on a cluster": 6.2}, "spread_in_decades": 0.6}, {"celsius": 300, "log10_per_second": {"r²SCAN+rVV10": 7.5, "CCSD(T) on a cluster": 7.2, "HSE06-D3(BJ)": 7.7, "rev-vdW-DF2": 7.7, "RPBE": 8.1, "ωB97M-V on a cluster": 7.2}, "spread_in_decades": 0.5}, {"celsius": 400, "log10_per_second": {"r²SCAN+rVV10": 8.2, "CCSD(T) on a cluster": 7.9, "HSE06-D3(BJ)": 8.4, "rev-vdW-DF2": 8.3, "RPBE": 8.7, "ωB97M-V on a cluster": 7.9}, "spread_in_decades": 0.5}]}]}, "notes": ["A separate search over sites and conformers found no product of this equation alone that lies more than 0.05 eV below this path's.", "HSE06-D3(BJ)'s exact exchange is on VASP's coarser grid (PRECFOCK = Fast). "], "states": {"about": "All of these are r²SCAN+rVV10's, unless a key names another method. An atom's number is its place in the cell, and a bonded neighbour is any atom within about 1.3 times the sum of the covalent radii, which at a saddle can be a mere contact. Energies count from the surface before the step, with any arriving gas far away. An imaginary wavenumber is from DFT's curvature along a direction that the optimiser's model gave, so its size is roughly a lower limit. Stiff vibrations are the harmonic ones above 1300 cm⁻¹, of the atoms around the reacting bonds alone. A slab's gap and edges are those of the whole thin slab at its k-points, surface states and underside included, so they aren't the material's own. Where a molecule has no bound empty level, its LUMO is a state of its box. The dipole is the whole cell's, and is positive where its positive end is on top. Bader's charges are from VASP's smooth valence density, in basins that critic2 found, and in tests lay up to 0.23 e from those of our DFT code (about 6% of Si's, and 10% of H's). ", "in_order": [{"state": "the surface before the step", "is": "a minimum", "lengths_Å": {"H109–F115": 1.86, "O106–H109": 0.97, "Ti112–F115": 1.8}, "stiff_vibrations_per_cm": [3641, 3646], "bonded_neighbours_Å": {"O106": "H109 0.97, Si82 1.62", "H109": "O106 0.97", "Ti112": "F113 1.75, F114 1.79, F115 1.80, O98 1.79, O105 2.29", "F115": "Ti112 1.80"}, "bader_charges_e": {"O106": -1.47, "H109": 0.68, "Ti112": 2.4, "F115": -0.66}, "gap_eV": {"r²SCAN+rVV10": 4.53, "HSE06-D3(BJ)": 5.96}, "band_edges_from_the_vacuum_eV": {"r²SCAN+rVV10": {"highest_filled": -8.47, "lowest_empty": -3.94}, "HSE06-D3(BJ)": {"highest_filled": -9.4, "lowest_empty": -3.44}}, "dipole_e_Å": -0.37}, {"state": "the arriving gas", "is": "a molecule of H₂O", "lengths_Å": {"O116–H117": 0.96}, "stiff_vibrations_per_cm": [1629, 3778, 3882], "bonded_neighbours_Å": {"O116": "H117 0.96, H118 0.96", "H117": "O116 0.96"}, "bader_charges_e": {"O116": -1.25, "H117": 0.62}, "homo_lumo_gap_eV": {"r²SCAN+rVV10": 7.19, "HSE06-D3(BJ)": 7.95}}, {"state": "the adsorbed complex", "is": "a minimum off the path, the lowest that was found with the gas whole, which may lie at another site", "energy_eV": -0.86, "lengths_Å": {"O116–H117": 0.97, "O116–H102": 1.52, "H118–O107": 1.97}, "stiff_vibrations_per_cm": [1420, 1654, 2505, 3579, 3592, 3777], "bonded_neighbours_Å": {"H102": "O105 1.03", "O107": "H110 0.96, Si83 1.63", "O116": "H117 0.97, H118 0.97", "H117": "O116 0.97", "H118": "O116 0.97"}, "bader_charges_e": {"H102": 0.69, "O107": -1.48, "O116": -1.26, "H117": 0.66, "H118": 0.65, "sum over the atoms from the gas": 0.05}, "gap_eV": {"r²SCAN+rVV10": 4.63, "HSE06-D3(BJ)": 6.08}, "dipole_e_Å": -0.37}, {"state": "the path's start", "is": "a minimum", "energy_eV": -0.76, "lengths_Å": {"Ti112–O116": 2.08, "H117–O106": 1.78, "H109–F115": 1.84, "O116–H117": 0.99, "O106–H109": 0.97, "Ti112–F115": 1.84}, "other_bonds_since_the_reactants": "O105–Ti112 parted"}, {"state": "the saddle", "is": "a saddle", "energy_eV": -0.22, "lengths_Å": {"Ti112–O116": 1.88, "H117–O106": 1.04, "H109–F115": 1.15, "O116–H117": 1.5, "O106–H109": 1.19, "Ti112–F115": 2.1}, "angles_deg": {"H117–O116–Ti112": 114, "F115–Ti112–O116": 82, "O116–H117–O106": 152, "H109–O106–H117": 91, "O106–H109–F115": 162, "Ti112–F115–H109": 110}, "stiff_vibrations_per_cm": [1366, 1661, 2517, 3565, 3724], "bonded_neighbours_Å": {"O106": "H117 1.04, H109 1.19, Si82 1.66", "H109": "F115 1.15, O106 1.19", "Ti112": "F113 1.76, F114 1.80, F115 2.10, O98 1.80, O116 1.88", "F115": "H109 1.15, Ti112 2.10", "O116": "H118 0.98, Ti112 1.88", "H117": "O106 1.04"}, "bader_charges_e": {"O106": -1.46, "H109": 0.71, "Ti112": 2.4, "F115": -0.77, "O116": -1.25, "H117": 0.68}, "gap_eV": {"r²SCAN+rVV10": 4.37, "HSE06-D3(BJ)": 5.86}, "dipole_e_Å": -0.33, "other_bonds_since_the_reactants": "O105–Ti112 parted"}, {"state": "the path's end", "is": "a minimum", "energy_eV": -0.24, "lengths_Å": {"Ti112–O116": 1.85, "H117–O106": 1.01, "H109–F115": 1.05, "O116–H117": 1.64, "O106–H109": 1.33, "Ti112–F115": 2.18}, "stiff_vibrations_per_cm": [1491, 1930, 3010, 3540, 3754], "bonded_neighbours_Å": {"O106": "H117 1.01, Si82 1.65", "H109": "F115 1.05", "Ti112": "F113 1.76, F114 1.79, F115 2.18, O98 1.80, O116 1.85", "F115": "H109 1.05, Ti112 2.18", "O116": "H118 0.98, Ti112 1.85", "H117": "O106 1.01"}, "bader_charges_e": {"O106": -1.46, "H109": 0.74, "Ti112": 2.38, "F115": -0.79, "O116": -1.24, "H117": 0.69}, "gap_eV": {"r²SCAN+rVV10": 4.43, "HSE06-D3(BJ)": 5.91}, "dipole_e_Å": -0.28, "other_bonds_since_the_reactants": "O105–Ti112 parted"}, {"state": "the surface after the step", "is": "a minimum", "lengths_Å": {"Ti112–O116": 1.84, "H117–O106": 0.98, "O116–H117": 1.8}, "stiff_vibrations_per_cm": [3425, 3695, 3813], "bonded_neighbours_Å": {"O106": "H117 0.98, Si82 1.61", "Ti112": "F113 1.75, F114 1.79, O98 1.80, O116 1.84, O105 2.40", "O116": "H118 0.96, Ti112 1.84", "H117": "O106 0.98"}, "bader_charges_e": {"O106": -1.49, "Ti112": 2.37, "O116": -1.23, "H117": 0.68}, "gap_eV": {"r²SCAN+rVV10": 4.65, "HSE06-D3(BJ)": 6.1}, "band_edges_from_the_vacuum_eV": {"r²SCAN+rVV10": {"highest_filled": -8.37, "lowest_empty": -3.73}, "HSE06-D3(BJ)": {"highest_filled": -9.3, "lowest_empty": -3.21}}, "dipole_e_Å": -0.27}, {"state": "the leaving gas", "is": "a molecule of HF", "lengths_Å": {"H109–F115": 0.92}, "stiff_vibrations_per_cm": [4047], "bonded_neighbours_Å": {"H109": "F115 0.92", "F115": "H109 0.92"}, "bader_charges_e": {"H109": 0.76, "F115": -0.76}, "homo_lumo_gap_eV": {"r²SCAN+rVV10": 9.72, "HSE06-D3(BJ)": 10.72}}]}, "structures": {"about": "Positions in Å of the reacting groups and the atoms that hold them, with the vacuum along +z. The slab is periodic in its plane, so two bonded atoms may be printed a cell apart. The minima and saddles are r²SCAN+rVV10's.", "the path's start": "Si82 3.48 2.73 12.81; O98 3.22 -1.60 13.79; O106 3.41 2.17 14.34; H109 2.67 1.61 14.64; Ti112 3.52 -1.28 15.51; F113 2.59 -2.35 16.56; F114 5.08 -2.22 15.71; F115 2.38 0.15 15.72; O116 4.89 0.27 15.58; H117 4.57 1.10 15.16; H118 5.77 0.02 15.22", "the saddle": "Si82 3.49 2.75 12.77; O98 3.18 -1.61 13.80; O106 3.35 2.18 14.32; H109 2.57 1.36 14.70; Ti112 3.60 -1.04 15.45; F113 2.63 -1.55 16.83; F114 4.99 -2.15 15.69; F115 2.12 0.43 15.20; O116 4.72 0.47 15.44; H117 4.14 1.66 14.74; H118 5.66 0.24 15.26", "the path's end": "Si82 3.48 2.74 12.78; O98 3.19 -1.60 13.81; O106 3.32 2.17 14.31; H109 2.50 1.24 14.77; Ti112 3.65 -1.12 15.48; F113 2.65 -1.57 16.85; F114 5.00 -2.28 15.69; F115 2.09 0.39 15.25; O116 4.74 0.38 15.49; H117 4.11 1.70 14.73; H118 5.67 0.16 15.28"}, "run_times": ["search for the lowest product with the learned potential PET-MAD and D3(BJ), 2 runs (117 to 118 atoms): 346 to 560 s each on 16 vCPUs (AMD EPYC, Intel Xeon).", "first guesses at the step's saddles with the learned potential PET-MAD and D3(BJ), 2 runs (117 to 118 atoms): 298 to 489 s each on 16 vCPUs (AMD EPYC, Intel Xeon).", "relaxations with a learned potential, and not DFT, 3 runs (115 to 118 atoms): 38 to 56 s each on one shared H100.", "checks of the proposed structures with the learned potential PET-MAD and D3(BJ), 3 runs (117 to 118 atoms): 41 to 406 s each on 8 vCPUs (AMD EPYC).", "search for the step's paths with the learned potential PET-MAD and D3(BJ) (118 atoms): 4,895 s on 16 vCPUs (AMD EPYC).", "searches for saddles and their ends with a learned potential, and not DFT, 3 runs (118 atoms): 28 to 283 s each on one shared H100.", "single points of a molecule or a capped cluster in HSE06-D3(BJ), ωB97M-V, r²SCAN+rVV10, in a triple-zeta basis, in PySCF, 4 runs (2 to 19 atoms): 7 to 146 s each on 8 vCPUs (AMD EPYC).", "CCSD(T) of a molecule or a capped cluster in a triple-zeta basis, with MP2 in a quadruple-zeta one, in PySCF, 2 runs (18 to 19 atoms): 1,214 to 1,994 s each on 16 vCPUs (AMD EPYC).", "CCSD(T) of a molecule or a capped cluster in a triple-zeta basis, with MP2 in a quadruple-zeta one, in PySCF, 2 runs (2 to 3 atoms): 5 to 9 s each on 8 vCPUs (AMD EPYC).", "single points of a molecule or a capped cluster in HSE06-D3(BJ), ωB97M-V, r²SCAN+rVV10, in a triple-zeta basis, in PySCF, 3 runs (21 atoms): 143 to 170 s each on 16 vCPUs (AMD EPYC).", "CCSD(T) of a molecule or a capped cluster in a triple-zeta basis, with MP2 in a quadruple-zeta one, in PySCF, in which at least one calculation stopped for want of memory, 3 runs (21 atoms): 61 to 64 s each on 16 vCPUs (AMD EPYC, Intel Xeon).", "CCSD(T) of a molecule or a capped cluster in a triple-zeta basis, with MP2 in a quadruple-zeta one, in PySCF, 3 runs (21 atoms): 1,262 to 1,293 s each on 32 vCPUs (AMD EPYC)."]}